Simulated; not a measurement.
{"formula": "BaHfSe2S", "space_group": "P4/mmm", "property": "relaxed structure and formation energy", "method": {"name": "r²SCAN+rVV10", "program": "dft", "known_error": "On compounds with a large volume per atom in our tests, it missed measured formation enthalpies by 0.06 eV per atom and volumes by 1.7% on average. Its competing phases and elements may have used one too. Put on one zero, their energies agreed within 0.13 meV per atom in nine of ten, but about one magnetic run in fifty ended in another state."}, "notes": ["A learned potential took the relaxation's first steps, and DFT finished it. No distortion of lower symmetry was looked for, except any that an order of spins or orbitals brings, so the crystal may be unstable against one.", "The values with spin–orbit coupling rest on a further run, with no atom moved. All the others leave it out.", "The hull is built from a list of measured and predicted phases of these elements, in the same method. Most of those were relaxed by a learned potential and then loosely by DFT, which in a few left the potential's cell as it was.", "In our tests the cohesive energies of 22 transition metals missed by 0.4 eV per atom on average, and a compound carries its elements' errors in proportion.", "The formation energy is relative to bcc Ba, hcp Hf, trigonal Se and orthorhombic S₈.", "Our list of phases has no other structure of this formula, so none was compared.", "With spin–orbit coupling a gap in r²SCAN+rVV10 is usually too narrow, so it needn't be nearer the real one than the gap without."], "caution": "Some of these results are doubtful; see the notes after them.", "values": {"formation_energy_eV_per_atom": -1.946, "energy_above_hull_meV_per_atom": 73, "cohesive_energy_eV_per_atom": 5.42, "band_gap_eV": 0.68, "gap_is_direct": false, "least_direct_gap_eV": 1.06, "density_g_per_cm3": 6.23, "volume_Å3_per_atom": 26.95, "magnetic_order": "none", "formation_energy_with_spin_orbit_eV_per_atom": -1.944, "band_gap_with_spin_orbit_eV": 0.54, "least_direct_gap_with_spin_orbit_eV": 0.85, "dimensions_of_bonding": 3, "is_polar": false, "nearest_neighbours_Å": {"Hf–S": 2.47, "Hf–Se": 2.61, "Ba–Se": 3.59}, "neighbours": {"Ba": "8 Se at 3.59 Å and 4 S at 3.70 Å [BaSe₈S₄ cuboctahedron]", "Hf": "2 S at 2.47 Å and 4 Se at 2.61 Å [HfS₂Se₄ octahedron]", "Se": "2 Hf at 2.61 Å (180° apart) and 4 Ba at 3.59 Å", "S": "2 Hf at 2.47 Å (180° apart) and 4 Ba at 3.70 Å"}, "lowest_mixture_of_other_formulas": [{"formula": "BaHfSe3", "space_group": "Pnma", "share_of_atoms": 0.5, "formation_energy_eV_per_atom": -1.942, "structure_is_from": "our own calculations"}, {"formula": "Ba2HfSe2S2", "space_group": "I4/mmm", "share_of_atoms": 0.35, "formation_energy_eV_per_atom": -2.219, "structure_is_from": "Alexandria"}, {"formula": "HfS2", "space_group": "P-3m1", "share_of_atoms": 0.15, "formation_energy_eV_per_atom": -1.806, "structure_is_from": "the Materials Project"}], "energy_above_that_mixture_meV_per_atom": 73}, "structure": {"cell": {"a": 5.226, "c": 4.934}, "sites": [["Ba", "1a", 0, 0, 0], ["Hf", "1d", 0.5, 0.5, 0.5], ["Se", "2e", 0, 0.5, 0.5], ["S", "1c", 0.5, 0.5, 0]], "relaxed_in": "r²SCAN+rVV10", "before_relaxation": {"source": "a calculated one from the Alexandria database", "space_group": "P4/mmm", "cell": {"a": 5.279, "c": 4.964}, "sites": [["Ba", "1a", 0, 0, 0], ["Hf", "1d", 0.5, 0.5, 0.5], ["Se", "2e", 0, 0.5, 0.5], ["S", "1c", 0.5, 0.5, 0]]}}, "notes_on_the_results": {"notes": ["With a gap as narrow as this crystal's, r²SCAN+rVV10 can put the wrong valley lowest, as it does in Ge.", "Through its 8 Se and 4 S, Ba shares faces with 6 Ba and 8 Hf, and corners with 12 Ba. Through its 4 Se and 2 S, Hf shares faces with 8 Ba, and corners with 6 Hf (Hf–S/Se–Hf 180°).", "No moments survive from a start with parallel spins.", "The band gap is indirect, from A to Γ. The least direct gap lies at Γ.", "At its size, the gap in r²SCAN+rVV10 is typically 20 to 40% too narrow, by our tests, and can be under half the real one."]}, "run_times": {"relaxation_and_ground_state": ["The learned potential PET-MAD, first guess at the structure, which DFT may not use (5 atoms): 10 s on 4 vCPUs (Intel Xeon).", "r²SCAN+rVV10 single point, 3 runs (5 atoms): from 8 s (72 k-points, spin-polarised) to 11 s (288 k-points) on 4 vCPUs (AMD EPYC), summing to 27 s.", "r²SCAN+rVV10 relaxation (5 atoms, 128 k-points, 3 steps): 10 s on 4 vCPUs (AMD EPYC).", "r²SCAN+rVV10 single point with band energies, 2 runs (5 atoms, 180 k-points): 10 s (bands at 20 k-points) and 19 s (bands at 106 k-points) on 4 vCPUs (AMD EPYC).", "r²SCAN+rVV10+SOC single point with band energies (5 atoms, 5×5×5 k-mesh, bands at 12 k-points): 17 s on 4 vCPUs (AMD EPYC).", "r²SCAN+rVV10+SOC single point with band energies (5 atoms, 5×5×5 k-mesh, with a search for the band edges over many further k-points): 8 s on 16 vCPUs (AMD EPYC).", "Together these used 8.3 vCPU-minutes."]}}